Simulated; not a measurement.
{"formula": "Ca6Ir2Au", "space_group": "Immm", "property": "orbital make-up of the electronic states", "method": {"name": "r²SCAN, with Löwdin's projections of the states", "program": "our DFT code", "known_error": "In our tests on 61 crystals, our DFT code and VASP agreed within 0.05 eV on a centre and 1 point on a share nine times in ten, but another choice of orbitals often changes a share by 10 to 60% of itself, and typically moves a centre by 0.1 eV, or by 0.3 for an early metal's d and 0.7 for a metal's p."}, "notes": ["Our DFT code projects the states on free atoms' orbitals, made orthogonal by Löwdin's method, and our own script averages over energy, so counts and shares are approximate.", "A shell's centre is the mean energy of the middle 80% of its filled states, over all its element's atoms, and its marks are the means around their 10% and 90% points. Its count includes its share of the bonds, so a formally empty shell has one too.", "Energies are from the Fermi level, and states are counted down to −12 eV. A shell may have gaps between its marks, so its centre is a mean and needn't be a level. Weight in a distant band can pull a mark far out, and the centre too.", "Densities of states are of both spins, and are converged to about 5%, except beside narrow peaks and in dips. Those at the Fermi level are averaged over about 0.1 eV, so beside a steep edge they take in its tail.", "The rest of the states lies in shells that aren't named, such as most elements' outer s, or in no orbital, as between the atoms. Most metals' empty p shells aren't projected on, so their neighbours' counts and shares take in part of that weight.", "The empty d shell of Ca is projected on for the shares, and not for the counts.", "The d shell of Ca is wide enough to take in part of the neighbours' states, so its weight at the Fermi level can be too high.", "These states are calculated without spin–orbit coupling, which would split Au 5d and Ir 5d."], "caution": "The crystal's structure or ground state is in some doubt; see the notes after the results.", "values": {"filled_shells": {"Ir 5d": {"electrons_per_atom": 8.8, "centre_eV": -2.05, "lower_mark_eV": -3.1, "upper_mark_eV": -1.0}, "Au 5d": {"electrons_per_atom": 9.8, "centre_eV": -4.47, "lower_mark_eV": -4.8, "upper_mark_eV": -4.1}}, "states_at_the_fermi_level_per_eV_per_atom": 0.42, "mean_states_per_eV_per_atom_in_ranges_from_the_fermi_level": {"−1.5 to 0 eV": 0.6, "−0.3 to 0 eV": 0.46, "0 to 0.3 eV": 0.48, "0 to 1.5 eV": 0.73}, "shares_at_the_fermi_level_percent": {"Ca 3d": 46, "Ir 5d": 15, "Au 5d": 1, "the rest": 38}, "states_at_the_fermi_level_per_eV_per_atom_of_its_element": {"Ca 3d": 0.29, "Ir 5d": 0.28, "Au 5d": 0.034}}, "structure": {"cell": {"a": 9.476, "b": 9.618, "c": 10.692}, "sites": [["Ca", "8l", 0, 0.1731, 0.158], ["Ca", "8m", 0.3022, 0, 0.2494], ["Ca", "8n", 0.3219, 0.282, 0], ["Ir", "4e", 0.198, 0, 0], ["Ir", "4i", 0, 0, 0.3802], ["Au", "2b", 0, 0.5, 0.5], ["Au", "2d", 0.5, 0, 0.5]], "relaxed_in": "r²SCAN", "starting_structure": "a calculated one from the Alexandria database"}, "ground_state": {"method": "r²SCAN", "program": "our DFT code", "energy_above_hull_meV_per_atom": 48, "magnetic_order": "ferromagnetic"}, "notes_on_the_results": {"notes": ["Within 1.5 eV of the Fermi level the density of states, per eV and atom and averaged over about 0.1 eV, is highest (1.15) at the lower end of that range. Within 1.5 eV of the Fermi level it is lowest (0.42) at −0.05 eV.", "The remaining notes are on the crystal's structure and ground state.", "DFT often gives a metal weak moments that the real one lacks, so this one's may not be real."]}, "run_times": {"this_property": ["Our DFT code, r²SCAN single point with density of states, 4 runs (18 atoms, 6×6×6 k-mesh, 10×10×10 k-mesh for the density of states, spin-polarised): 2.7 to 9.6 min each on 16 vCPUs, summing to 24 min.", "Of these, the runs added for the analysis of the shells (methods run: r²SCAN) used 3.9 vCPU-hours.", "Of these, the runs added for the analysis of the Fermi level (methods run: r²SCAN) used 2.6 vCPU-hours.", "A calculation may also rest on runs that weren't added for it."]}}